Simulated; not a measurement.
{"formula": "VGe2", "space_group": "P6_222", "property": "orbital make-up of the electronic states", "method": {"name": "r²SCAN, with Löwdin's projections of the states", "program": "our DFT code", "known_error": "In our tests on 61 crystals, our DFT code and VASP agreed within 0.05 eV on a centre and 1 point on a share nine times in ten, but another choice of orbitals often changes a share by 10 to 60% of itself, and typically moves a centre by 0.1 eV, or by 0.3 for an early metal's d and 0.7 for a metal's p."}, "notes": ["Our DFT code projects the states on free atoms' orbitals, made orthogonal by Löwdin's method, and our own script averages over energy, so counts and shares are approximate.", "A shell's centre is the mean energy of the middle 80% of its filled states, over all its element's atoms, and its marks are the means around their 10% and 90% points. Its count includes its share of the bonds, so a formally empty shell has one too.", "Energies are from the Fermi level, and states are counted down to −17 eV. A shell may have gaps between its marks, so its centre is a mean and needn't be a level. Weight in a distant band can pull a mark far out, and the centre too.", "Densities of states are of both spins, and are converged to about 5%, except beside narrow peaks and in dips. Those at the Fermi level are averaged over about 0.1 eV, so beside a steep edge they take in its tail.", "The rest of the states lies in shells that aren't named, such as most elements' outer s, or in no orbital, as between the atoms. Most metals' empty p shells aren't projected on, so their neighbours' counts and shares take in part of that weight."], "caution": "The crystal's structure or ground state is in some doubt; see the notes after the results.", "structure": {"cell": {"a": 4.775, "c": 6.582}, "sites": [["V", "3c", 0.5, 0, 0], ["Ge", "6i", 0.1662, 0.3324, 0]], "relaxed_in": "r²SCAN", "starting_structure": "a calculated one from the Materials Project"}, "values": {"filled_shells": {"V 3d": {"electrons_per_atom": 4.1, "centre_eV": -1.79, "lower_mark_eV": -5.2, "upper_mark_eV": -0.4}, "Ge 4s": {"electrons_per_atom": 1.4, "centre_eV": -8.85, "lower_mark_eV": -12.7, "upper_mark_eV": -3.2}, "Ge 4p": {"electrons_per_atom": 2.7, "centre_eV": -4.42, "lower_mark_eV": -10.2, "upper_mark_eV": -1.4}}, "states_at_the_fermi_level_per_eV_per_atom": 0.38, "mean_states_per_eV_per_atom_in_ranges_from_the_fermi_level": {"−1.5 to 0 eV": 0.55, "−0.3 to 0 eV": 0.51, "0 to 0.3 eV": 0.48, "0 to 1.5 eV": 0.57}, "shares_at_the_fermi_level_percent": {"V 3d": 86, "Ge 4p": 10, "Ge 4s": 2, "the rest": 2}, "states_at_the_fermi_level_per_eV_per_atom_of_its_element": {"V 3d": 0.98, "Ge 4s": 0.01, "Ge 4p": 0.058}}, "ground_state": {"method": "r²SCAN", "program": "our DFT code", "energy_above_hull_meV_per_atom": 95, "magnetic_order": "ferromagnetic"}, "notes_on_the_results": {"notes": ["Within 1.5 eV of the Fermi level the density of states, per eV and atom and averaged over about 0.1 eV, is highest (1.04) at the upper end of that range. Within 1.5 eV of the Fermi level it is lowest (0.21) at +0.60 eV.", "The remaining notes are on the crystal's structure and ground state.", "Learned potentials relaxed some other structures of this formula and put them higher, and DFT didn't calculate them, so one may still be lower.", "DFT often gives a metal weak moments that the real one lacks, so this one's may not be real."]}, "run_times": {"this_property": ["Our DFT code, r²SCAN single point with density of states (9 atoms, 486 k-points, 2,560-point k-mesh for the density of states, spin-polarised): 26 s on 16 vCPUs (AMD EPYC)."]}}